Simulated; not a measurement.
{"formula": "CeYTe6", "space_group": "Amm2", "property": "electric field gradients and quadrupole couplings", "method": {"name": "r²SCAN+rVV10", "program": "dft", "known_error": "In our tests on 74 crystals, none a known magnet or with a U, 83 quadrupole couplings lay typically 10% from the measured ones, but small ones can be far off, and in four salts with nearly degenerate d orbitals Fe's Mössbauer splittings were mostly 1.6 to 3 times too large."}, "notes": ["Spin–orbit coupling is left out, which can move the gradients at and beside Ce and Te. In our tests it moved some heavy elements' by next to nothing, and Bi's in Bi₂Se₃ by over half.", "The gradients are those of the magnetic state, whose order, uneven filling of the orbitals or slight distortion can give a site a gradient or an asymmetry that the structure's symmetry forbids.", "The remaining notes are on the crystal's structure and ground state.", "r²SCAN leaves the 4f electron of trivalent Ce at the Fermi level, which can make an insulator a metal. A partly filled 4f shell has several states in r²SCAN, and a calculation can end in one that is up to 0.1 eV per atom above the lowest.", "r²SCAN+rVV10 can give a metal moments that are too large, or that the real one lacks, and can choose the wrong order."], "caution": "Some of these results are doubtful; see the notes after them.", "structure": {"cell": {"a": 4.378, "b": 4.336, "c": 25.846}, "sites": [["Ce", "2a", 0, 0, 0], ["Y", "2b", 0.5, 0, 0.3385], ["Te", "2a", 0, 0, 0.2422], ["Te", "2a", 0, 0, 0.5981], ["Te", "2a", 0, 0, 0.8735], ["Te", "2b", 0.5, 0, 0.0981], ["Te", "2b", 0.5, 0, 0.4632], ["Te", "2b", 0.5, 0, 0.7426]], "relaxed_in": "r²SCAN+rVV10", "starting_structure": "a calculated one from the Alexandria database"}, "values": {"sites": null}, "ground_state": {"method": "r²SCAN+rVV10", "program": "dft", "energy_above_hull_meV_per_atom": 4, "magnetic_order": "ferromagnetic", "kind_of_order_is_decided_in_this_method": false}, "notes_on_the_results": {"notes": ["The gradients are for atoms at rest. Vzz is the tensor's principal value of largest size, in 10²¹ V/m², and η its asymmetry. A site's number counts its element's sites in the structure's order. None is given as a value, since a gradient at Te didn't settle.", "At Te1, Vzz = −57.7 along c and η = 0.05.", "At Te2, Vzz = −57.6 along c and η = 0.13.", "At Te3, Vzz = −8.26 along c (towards a neighbouring Ce) and η = 0.09. A coarser mesh of k-points changes it by 6%.", "At Te4, Vzz = −56.7 along c and η = 0.08.", "The gradient at Te5 didn't settle, since its Vzz of about +3.41 changes by 2.29 on a coarser mesh of k-points.", "At Te6, Vzz = −57.9 along c and η = 0.10.", "By Löwdin's projections, Te1's p orbital along the axis of Vzz holds 1.69 electrons, and the two across it 1.22 each on average; Te2's p orbital along the axis of Vzz holds 1.66 electrons, and the two across it 1.22 each on average; Te6's p orbital along the axis of Vzz holds 1.69 electrons, and the two across it 1.22 each on average. These counts move charge from anions to cations, so they compare only between sites with like neighbours, and to about 0.03 electron. In our tests such counts followed large changes of a gradient, but not always those of about 10%.", "Vzz at other sites: Ce −11.2, Y −0.48. Vzz at Ce is unsure, since the f shell may be partly filled, and this calculation can't be relied on for which of its orbitals are filled.", "At another element's site that isn't called unsure, a coarser mesh of k-points may change the gradient by up to a quarter, or by 0.04 × 10²¹ V/m² where it is small.", "The remaining notes are on the crystal's structure and ground state.", "The magnetic order is undecided, since the lowest states are too close to rank with confidence."]}, "run_times": {"this_property": ["r²SCAN+rVV10 single point with electric field gradients, 3 runs (8 atoms, spin-polarised): from 3.0 min (810 k-points) to 6.3 min (1,600 k-points) on 16 vCPUs, summing to 15 min.", "r²SCAN+rVV10 single point (8 atoms, 480 k-points, spin-polarised): 68 s on 16 vCPUs (AMD EPYC).", "Together these used 4.4 vCPU-hours."]}}